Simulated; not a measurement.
{"formula": "Bi7Nb3O18", "space_group": "P1", "property": "point defect", "of": {"defect": "Cl on O's site", "site": ["O", "1a", 0.1171, 0.5028, 0.4337]}, "method": {"name": "HSE06 supercell at one k-point, with the atoms held where r²SCAN left them after a search in PBEsol, and corrected for its size", "program": "VASP 6.6.1, with our DFT code for the band gap and the permittivities, and pydefect 0.10.1 for the correction", "known_error": "Twenty donors' levels were 0.13 eV from measured ones on average, but the eight deeper than 0.1 eV were 0.3 off and the worst 1.2."}, "notes": ["VASP then ran HSE06 on three of the defect's structures and on the perfect cell, with the atoms held. Those are the states that were stable in r²SCAN or might become so, and the hybrid hasn't tested any other charge. The valence-band top is the perfect cell's highest level, moved by r²SCAN's step from its k-point to the true top, and the gap of 3.3 eV is HSE06's by our DFT code. These values leave out spin–orbit coupling, which hardly changes the ground state's gap.", "Only the nearest neighbours are listed, so longer bonds may be left out.", "In such a compound of Bi and Nb, HSE06's gap may be too wide as well as too narrow, and the levels' depths err with it."], "caution": "Some of these results are doubtful; see the notes after them.", "values": {"host_band_gap_eV": 3.25, "stable_charges": [1, 0], "further_charges_may_be_stable": true, "transition_levels": [{"charges": "+1/0", "above_valence_band_eV": 2.88, "below_conduction_band_eV": 0.38}]}, "structure": {"cell": {"a": 6.668, "b": 7.623, "c": 16.656, "alpha": 103.24, "beta": 94.14, "gamma": 89.88}, "sites": [["Bi", "1a", 0, 0, 0], ["Bi", "1a", 0.0015, 0.4763, 0.9748], ["Bi", "1a", 0.1232, 0.5371, 0.6171], ["Bi", "1a", 0.1406, 0.034, 0.585], ["Bi", "1a", 0.2925, 0.9032, 0.7952], ["Bi", "1a", 0.3558, 0.3866, 0.7932], ["Bi", "1a", 0.4653, 0.7543, 0.0148], ["Bi", "1a", 0.4717, 0.2506, 0.0156], ["Bi", "1a", 0.6207, 0.8027, 0.6151], ["Bi", "1a", 0.6341, 0.2884, 0.5858], ["Bi", "1a", 0.6558, 0.0942, 0.1995], ["Bi", "1a", 0.7116, 0.5876, 0.1878], ["Bi", "1a", 0.9094, 0.7052, 0.4107], ["Bi", "1a", 0.9807, 0.2176, 0.4032], ["Nb", "1a", 0.1827, 0.8373, 0.1869], ["Nb", "1a", 0.1871, 0.3336, 0.1899], ["Nb", "1a", 0.4289, 0.4612, 0.4153], ["Nb", "1a", 0.4283, 0.9552, 0.409], ["Nb", "1a", 0.828, 0.6408, 0.7931], ["Nb", "1a", 0.832, 0.1337, 0.7889], ["O", "1a", 0.1171, 0.5028, 0.4337], ["O", "1a", 0.1224, 0.9274, 0.4429], ["O", "1a", 0.1278, 0.5774, 0.7581], ["O", "1a", 0.1327, 0.1736, 0.7752], ["O", "1a", 0.1322, 0.5953, 0.1989], ["O", "1a", 0.1592, 0.312, 0.0578], ["O", "1a", 0.1628, 0.7367, 0.0595], ["O", "1a", 0.2405, 0.0745, 0.1568], ["O", "1a", 0.2865, 0.8257, 0.6622], ["O", "1a", 0.3016, 0.9282, 0.2965], ["O", "1a", 0.3054, 0.9779, 0.9635], ["O", "1a", 0.3088, 0.3613, 0.2959], ["O", "1a", 0.3125, 0.4678, 0.9316], ["O", "1a", 0.3326, 0.3179, 0.644], ["O", "1a", 0.3511, 0.217, 0.4355], ["O", "1a", 0.4593, 0.9723, 0.5348], ["O", "1a", 0.4656, 0.6941, 0.39], ["O", "1a", 0.4696, 0.562, 0.5333], ["O", "1a", 0.4891, 0.3628, 0.1545], ["O", "1a", 0.4911, 0.7858, 0.1557], ["O", "1a", 0.5519, 0.0939, 0.8005], ["O", "1a", 0.5569, 0.6995, 0.7945], ["O", "1a", 0.6403, 0.0342, 0.0708], ["O", "1a", 0.6926, 1.0045, 0.3986], ["O", "1a", 0.6964, 0.3936, 0.3994], ["O", "1a", 0.7347, 0.5231, 0.0625], ["O", "1a", 0.7759, 0.1363, 0.6702], ["O", "1a", 0.7879, 0.5348, 0.6638], ["O", "1a", 0.8018, 0.4079, 0.8187], ["O", "1a", 0.8816, 0.7772, 0.5374], ["O", "1a", 0.8963, 0.8797, 0.7609], ["O", "1a", 0.9068, 0.1592, 0.9102], ["O", "1a", 0.9094, 0.8968, 0.1963], ["O", "1a", 0.9101, 0.2941, 0.2004], ["O", "1a", 0.9254, 0.7499, 0.9043], ["O", "1a", 0.9693, 0.2602, 0.5312]], "relaxed_in": "r²SCAN", "starting_structure": "a guess, made by putting other elements into another crystal's structure, and relaxing or resizing it with learned potentials"}, "ground_state": {"method": "r²SCAN", "program": "our DFT code", "energy_above_hull_meV_per_atom": 1, "magnetic_order": "none"}, "notes_on_the_results": {"notes": ["Charges from +1 to −1 were calculated, in a supercell of 112 atoms whose images lie 10.1 Å apart. There, at one mean-value k-point, away from Γ, VASP relaxed twelve defect structures with PBEsol, and then, with r²SCAN, the best at each charge that the defect held. A relaxation stops, often at its first step in the second functional, once it is predicted to gain under 4 meV more in the first or 8 meV in the second, and that gain is counted. One that runs out of steps may have up to 50 meV left. The size correction (after Kumagai and Oba) uses a static permittivity of 44 to 188 by axis. Of three sites it is on the one that is lowest at a charge of +1, by 0.10 and 1.56 eV in PBEsol. Its other charges were started only there, and on another site its levels may differ. Of the 36 sites that O has, only three were calculated.", "As the Fermi level rises through the gap, the defect's charge goes from +1 to 0. (+1/0) lies 2.88 eV above the valence-band top and 0.38 eV below the conduction-band bottom. No negative state was found to be stable in the gap (but no starting structure put a second electron into the first one's distortion).", "Counting from the valence-band top, the study from r²SCAN's energies, in the same gap, has (+1/0) at 2.96 eV. That study's energy at a charge of 0 isn't plain r²SCAN's, whose self-interaction tends to spread a carrier. The trapped electron's energy is taken from its orbital, as calculated in the same structure without that carrier. Not all of that study's levels are settled.", "At a charge of +1, it has 1 Nb at 2.59 Å, 3 Bi at 2.72 to 2.94 Å and 7 O at 2.92 to 3.12 Å, where O had 1 Nb at 2.14 Å, 3 Bi at 2.15 to 3.00 Å and 7 O at 2.68 to 3.21 Å, and lies 0.5 Å off the site, and 2 O atoms have moved 0.8 to 0.9 Å off their sites. At a charge of 0, with one unpaired electron and 39% of the atoms' spin on one Nb, it has 1 Nb at 2.60 Å, 3 Bi at 2.74 to 2.94 Å and 7 O at 2.93 to 3.14 Å, where O had 1 Nb at 2.14 Å, 3 Bi at 2.15 to 3.00 Å and 7 O at 2.68 to 3.21 Å, and lies 0.6 Å off the site, and 2 O atoms have moved 0.8 to 0.9 Å off their sites.", "At a charge of −1 the extra electrons spread widely from each of the search's usual starting structures that settled in PBEsol, whose conduction band lies too low. A DX centre isn't ruled out.", "The remaining notes are on the crystal's structure and ground state.", "Without spin–orbit coupling, a wide gap in r²SCAN of an oxide of Bi is typically within about 10% of the measured edge of absorption."]}, "run_times": {"this_property": ["Our DFT code, r²SCAN single point (56 atoms, 12 k-points): 19 s on 16 vCPUs (AMD EPYC).", "Our DFT code, HSE06 single point with band energies (56 atoms, 12 k-points, bands at 2 k-points): 11 min on 32 vCPUs (AMD EPYC).", "Our DFT code, r²SCAN single point with band energies (56 atoms, 32 k-points, bands at 4 k-points): 67 s on 16 vCPUs (Intel Xeon).", "Our DFT code, r²SCAN DFPT Γ-point phonons, permittivity and Born charges with their ground state (56 atoms, 24 k-points, further k-points of its own for the field's response): 92 min on 16 vCPUs (AMD EPYC).", "pydefect, finite-size charge corrections, 16 runs: 2 to 4 s each on 4 vCPUs, summing to 46 s.", "Its runs, timed or not, include those on the perfect crystal, and the semilocal search for the defect's structures."]}}